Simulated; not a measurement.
{"fragment": "H2O", "formula": "H2O", "covered_by": "PF3*, 3 in the cell, or 2.9 a nm²", "face": "Ru(0001)", "about": "Part of a network of reactions for the thermal atomic layer deposition of Ru on itself. The slab was cut from the crystal at rev-vdW-DF2's lattice (a = 2.711, c = 4.276 Å), and is 6.4 Å thick, with its lowest 50% of atoms held. In rev-vdW-DF2's tests of this slab with Cl, CO and an adatom, a finer k-mesh than the energies' moved an energy of adsorption by up to 0.01 eV (0.5%), a wider cell (where the site was the same) by 0.01 eV (0.6%), and more held layers by 0.07 eV (3.3%), where the percentages are of those energies' mean size.", "method": "Plane-wave PAW DFT in our DFT code. rev-vdW-DF2 made the structures and vibrations, from starts that learned potentials proposed, and r²SCAN+rVV10, optB88-vdW and RPBE are single points on those structures. optB88-vdW is close kin to rev-vdW-DF2, so their agreement shows little. RPBE has no dispersion, so it binds large fragments too weakly, to the slab and to each other. A star marks what is adsorbed. Energies are electronic, with no zero-point energy unless they say so. PET-MAD ran with D3 dispersion. The slab is Ru64, with its lowest 32 atoms held, in a cell of 1.02 nm² by 22.5 Å, with a dipole correction. Its k-mesh is 2×2 shifted for structures and 3×3 shifted for energies, which are extrapolated from a Gaussian smearing of 0.2 eV. Each energy had a search for lower electronic states. rev-vdW-DF2's also tested for a magnet, and the other methods have spin only where it found one. In a bond or a structure the slab's atoms are marked (s) and the layer's (l), and z is from the slab's highest atom under the layer alone. Atoms count as bonded within 1.22 times the sum of their covalent radii plus 0.1 Å, and hollows of different stacking aren't told apart. Wavenumbers are with the slab held still, so by the reduced mass the stretch of a bond to one of its atoms is too low, by up to about half where that atom is much the lighter. The layer is held still too, so the stretch of a heavy atom's bond to one of its light atoms can be several times too low. The layer's copies are spectators, and whatever the equation names is added to them. Every structure has that same count, which stay whole on the slab but are arranged anew, and its energy is taken against the layer alone, as its own search arranged it, which needn't be the lowest way. What is added can squeeze the spectators into the rest of a small cell, which can cost more than on a wide face at this coverage. Only a metal atom that is added, bare or in a complex, may bond to spectators, and not if one of its ligands is their like. Any other bond to one counts as another species, and so as another step. Whether such a layer would form, or last at a process's temperature, isn't tested here.", "the_layer_alone_in_rev-vdW-DF2": {"copies_by_their_bonds": {"P to 1 Ru": 3}}, "known_errors": ["Against 9 binding energies of H, O and small molecules on Ru, Rh and Ir, derived from measurements, the mean absolute error was 0.33 eV (29% of the mean size) in rev-vdW-DF2, 0.49 (43%) in r²SCAN+rVV10, 0.33 (29%) in optB88-vdW and 0.29 (25%) in RPBE. In rev-vdW-DF2, all of them were too strong. RPBE's error is mostly that of NH₃ and two alkanes, which it binds too weakly or not at all. In rev-vdW-DF2, 7 differences between them of over 0.2 eV (0.61 on average) were 25% off, and 100% had the right sign. So rev-vdW-DF2 missed our pass mark (0.2 eV and 25%, with differences under 50% off and 85% right in sign). Trends between faces are barely tested. No measured case had a halogen, a precursor or a large ligand, or was on Mo or a compound.", "That check is of clean faces. Among spectators only two values were checked, water's binding among O on Ru and CO's barrier to burning among O on Rh (with 0.44 of a layer, against the measured 0.5), and the mean absolute error was 0.18 eV (20% of the mean size) in rev-vdW-DF2, 0.33 (37%) in r²SCAN+rVV10, 0.18 (21%) in optB88-vdW and 0.27 (30%) in RPBE. These are too few for a pass.", "A lower arrangement may exist. A fragment that is no step's reactant has seldom had such a start.", "Of 161 random states and tops on covered faces, a search twice as long from another seed found one lower by over 0.1 eV for 29 (18%), by 1.12 eV at most, and only a higher one for 25. It found one for 1 of the 2 that had none.", "In 14 random cases with no spin in the narrower cells, VASP's r²SCAN+rVV10 gave the saddles' heights over their two ends within 0.008 eV of this program's on average (1.0% of their mean size), and 0.04 eV at worst."], "search": "The learned potential PET-MAD relaxed 72 starts, and then 32 changes to the lowest. Another learned potential relaxed the lowest again. DFT relaxed 5 of the proposed structures.", "reaction": "H2O(g) → H2O*", "its_energy_eV": {"covered": {"rev-vdW-DF2": -0.74, "r²SCAN+rVV10": -0.86, "optB88-vdW": -0.76, "RPBE": -0.28, "range": "0.58 eV, 88% of their mean size (0.12 eV without RPBE)", "signs": "agree"}, "clean": {"rev-vdW-DF2": -0.61, "r²SCAN+rVV10": -0.74, "optB88-vdW": -0.61, "RPBE": -0.17}}, "rise_from_the_clean_face_eV": {"rev-vdW-DF2": -0.13, "r²SCAN+rVV10": -0.12, "optB88-vdW": -0.15, "RPBE": -0.11, "range": "0.04 eV, 31% of their mean size (0.03 eV without RPBE)", "signs": "agree"}, "in_rev-vdW-DF2": {"bonded": "O to 1 Ru", "bonded_on_the_clean_face": "O to 1 Ru", "bonds_to_the_slab_Å": {"O1–Ru(s)": [2.27]}, "own_bonds_Å": {"O1–H2": 0.98, "O1–H3": 0.98}, "bader_charge_e": 0.07, "bader_charges_e": {"O1": -1.11, "H2": 0.59, "H3": 0.59}, "work_function_eV": {"the_layer_alone": 5.68, "with_it": 5.28}, "wavenumbers_cm-1": "97 105 152 259 443 574 1547 3552 3653", "to_the_nearest_spectators_Å": ["H3–F(l) 2.33", "H2–F(l) 2.51", "O1–F(l) 4.04"], "structure_Å": "O1 0.00 0.00 2.19; H2 -0.38 0.82 2.57; H3 0.90 -0.09 2.56; Ru(s) 0.04 0.10 -0.07; F(l) 2.88 -1.27 2.93; F(l) -2.56 2.02 2.93; F(l) -1.89 -3.47 3.00"}, "run_times": ["a search for a fragment's layers with the learned potential PET-MAD (96 atoms): 1,696 s on 16 vCPUs (AMD EPYC).", "anneals by molecular dynamics, and relaxations with a learned potential, and not DFT (76 atoms): 89 s on one shared H100.", "relaxations with a learned potential, and not DFT, 2 runs (76 to 79 atoms): 1 to 2 s each on one shared H100.", "rev-vdW-DF2 relaxation of a slab in our DFT code, 9 runs (76 to 79 atoms): 71 to 324 s each on 16 vCPUs (AMD EPYC, Intel Xeon).", "rev-vdW-DF2 single point on a slab in our DFT code, with a search for lower electronic states, 3 runs (76 to 79 atoms): 54 to 270 s each on 16 vCPUs (AMD EPYC, Intel Xeon).", "a search for a fragment's poses with the learned potential PET-MAD (67 atoms): 61 s on 16 vCPUs (AMD EPYC).", "a search for a fragment's poses among spectators with the learned potential PET-MAD (79 atoms): 509 s on 16 vCPUs (Intel Xeon).", "r²SCAN+rVV10 single point on a slab in our DFT code, with a search for lower electronic states, 2 runs (76 to 79 atoms): 124 to 126 s each on 16 vCPUs (AMD EPYC).", "optB88-vdW single point on a slab in our DFT code, with a search for lower electronic states, 2 runs (76 to 79 atoms): 47 to 74 s each on 16 vCPUs (AMD EPYC, Intel Xeon).", "RPBE single point on a slab in our DFT code, with a search for lower electronic states, 2 runs (76 to 79 atoms): 32 to 41 s each on 16 vCPUs (AMD EPYC).", "rev-vdW-DF2 force constants of an adsorbate by finite differences in our DFT code (79 atoms): 254 s on 16 vCPUs (AMD EPYC)."]}